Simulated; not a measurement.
{"material": "amorphous Al₀.₆Dy₀.₄O₁.₅ on GaN", "family": "amorphous insulators on GaN and silicon carbide", "design": {"channel": "GaN", "host": "Al", "guest": "Dy", "share": 0.4, "nitrogen": 0}, "what": "one periodic stack of amorphous Al₀.₆Dy₀.₄O₁.₅ and GaN(0001), with two interfaces", "formula": "Al29Dy19Ga120H18N120O81", "method": "Quenched from the melt with the learned potential PET-MAD, and partly relaxed in r²SCAN (our DFT code) with the channel's inner planes held. The barriers use this stack's line-up, HSE06 edges for the channel, and dielectric-dependent PBE0 edges for the vibrating glass. The channel is two mirrored halves, whose backs are capped with hydrogen and face each other across a gap.", "check_against_measurements": {"summary": "Barriers for holes were compared with 18 photoemission values from three groups, mostly of simple oxides on GaN. A change of insulator within one group's values was 0.63 eV off, against 1.03 eV for predicting no change, but among the metal oxides alone it was hardly better than predicting no change. Barriers for electrons failed the same check (1.6 eV off, no better than no change), and oxynitrides, the interface's own dipole and the other properties are unchecked.", "properties": {"barrier for holes": {"bar": "missed, with an error in a change of 0.63 eV, where 0.5 was allowed and predicting no change gives 1.03", "least_change_taken_as_resolved": "0.65 eV"}}, "failed": {"barrier for electrons": "an error in a change of 1.63 eV, against a bar of 0.50 and 1.60 for predicting no change"}}, "known_limit": "Against 12 measured cases on GaN and SiC, ten of this method's conduction edges were within about 0.8 eV, as often high as low. MgO's was about 3 eV too low, and that of an oxide of Al and Ti 1.5 eV too high. So a change in the barrier for electrons between insulators was no better than predicting none. Where our DFT code holds a lanthanide's 4f shell in the core, it uses pslibrary's PAW files with an added f projector. That projector was set by agreement with VASP, so a repeat in VASP isn't wholly independent.", "caveats": ["The learned potential treated Dy as Y. DFT has Dy with its 4f shell in the core, so the edges leave out any 4f levels.", "By our own rule, a cell is partly crystallised if its cations' strongest Bragg peak is over half a perfect crystal's. Glassy ones have 0.15 to 0.4 of it, and some lie between.", "The hybrid's gaps of these glasses can miss those of real films by about 2 eV either way. Silica's is 9.9 eV against a measured 8.9 (Afanas'ev and Stesmans, 2000), and MgO's barriers on GaN are 2.3 eV for holes and 0.1 for electrons, against a measured 1.2 and 2.8 (Supardan and colleagues, 2019)."], "against_photoemission": "This very pair wasn't compared. In the check's Al₂O₃ on GaN, the insulator's conduction edge over the channel's valence edge is 0.13 eV above the median of 3 series of measurements (whose values span 0.8 eV), and the barrier for holes is within 0.1 eV of the median of 2 series of measurements (whose values span 0.8 eV). In the check's Al₀.₆₄Ti₀.₃₆O₁.₆₈ on GaN, the insulator's conduction edge over the channel's valence edge is 1.55 eV above one group's measured value, and the barrier for holes is 0.66 eV above one group's measured value. This design may miss by another amount.", "quench_ps": 13.8, "partly_crystallised": false, "strongest_bragg_peak_of_the_cations": 0.201, "barriers_ev": {"electrons": 1.913, "holes": 1.459}, "r2scan_gap_at_one_k_point_ev": 2.283, "largest_force_left_ev_angstrom": 0.041, "structure_from_learned_potential": {"lattice_angstrom": [[9.567, 5.524, 0.0], [-9.567, 5.524, 0.0], [0.0, 0.0, 46.711]], "sites_fractional": [["Ga", 0.999, 0.4992, 0.5996], ["Ga", 0.1676, 0.8351, 0.5977], ["Ga", 0.9966, 0.9975, 0.598], ["Ga", 0.1626, 0.3297, 0.603], ["Ga", 0.3305, 0.6693, 0.602], ["Ga", 0.3312, 0.1655, 0.6028], ["Ga", 0.506, 0.503, 0.6021], ["Ga", 0.6617, 0.8302, 0.5993], ["Ga", 0.4987, 0.997, 0.5991], ["Ga", 0.6705, 0.3307, 0.6041], ["Ga", 0.8345, 0.6634, 0.6019], ["Ga", 0.8318, 0.1643, 0.5983], ["N", 0.1659, 0.6669, 0.5858], ["N", 0.3345, 0.0033, 0.5866], ["N", 0.1664, 0.1672, 0.5869], ["N", 0.3324, 0.499, 0.59], ["N", 0.4958, 0.8293, 0.5859], ["N", 0.5015, 0.3315, 0.5897], ["N", 0.6687, 0.6656, 0.5865], ["N", 0.8299, 0.9964, 0.5859], ["N", 0.6663, 0.1667, 0.5864], ["N", 0.8302, 0.4963, 0.5873], ["N", 0.9976, 0.8309, 0.5864], ["N", 0.0006, 0.3324, 0.587], ["Ga", 0.167, 0.6665, 0.5446], ["Ga", 0.3339, 0.0013, 0.5449], ["Ga", 0.1676, 0.1676, 0.5453], ["Ga", 0.3333, 0.4999, 0.5465], ["Ga", 0.4991, 0.8324, 0.5447], ["Ga", 0.5007, 0.3329, 0.5466], ["Ga", 0.6671, 0.6661, 0.5452], ["Ga", 0.8325, 0.9992, 0.5444], ["Ga", 0.6666, 0.1676, 0.545], ["Ga", 0.8321, 0.4991, 0.5456], ["Ga", 0.9988, 0.8322, 0.5447], ["Ga", 0.0009, 0.3336, 0.5451], ["N", 0.0, 0.5, 0.5314], ["N", 0.1667, 0.8333, 0.5314], ["N", 0.0, 0.0, 0.5314], ["N", 0.1667, 0.3333, 0.5314], ["N", 0.3333, 0.6667, 0.5314], ["N", 0.3333, 0.1667, 0.5314], ["N", 0.5, 0.5, 0.5314], ["N", 0.6667, 0.8333, 0.5314], ["N", 0.5, 0.0, 0.5314], ["N", 0.6667, 0.3333, 0.5314], ["N", 0.8333, 0.6667, 0.5314], ["N", 0.8333, 0.1667, 0.5314], ["Ga", 0.0, 0.5, 0.4895], ["Ga", 0.1667, 0.8333, 0.4895], ["Ga", 0.0, 0.0, 0.4895], ["Ga", 0.1667, 0.3333, 0.4895], ["Ga", 0.3333, 0.6667, 0.4895], ["Ga", 0.3333, 0.1667, 0.4895], ["Ga", 0.5, 0.5, 0.4895], ["Ga", 0.6667, 0.8333, 0.4895], ["Ga", 0.5, 0.0, 0.4895], ["Ga", 0.6667, 0.3333, 0.4895], ["Ga", 0.8333, 0.6667, 0.4895], ["Ga", 0.8333, 0.1667, 0.4895], ["N", 0.1667, 0.6667, 0.4758], ["N", 0.3333, 1.0, 0.4758], ["N", 0.1667, 0.1667, 0.4758], ["N", 0.3333, 0.5, 0.4758], ["N", 0.5, 0.8333, 0.4758], ["N", 0.5, 0.3333, 0.4758], ["N", 0.6667, 0.6667, 0.4758], ["N", 0.8333, 1.0, 0.4758], ["N", 0.6667, 0.1667, 0.4758], ["N", 0.8333, 0.5, 0.4758], ["N", 0.0, 0.8333, 0.4758], ["N", 1.0, 0.3333, 0.4758], ["Ga", 0.1667, 0.6667, 0.4339], ["Ga", 0.3333, 1.0, 0.4339], ["Ga", 0.1667, 0.1667, 0.4339], ["Ga", 0.3333, 0.5, 0.4339], ["Ga", 0.5, 0.8333, 0.4339], ["Ga", 0.5, 0.3333, 0.4339], ["Ga", 0.6667, 0.6667, 0.4339], ["Ga", 0.8333, 1.0, 0.4339], ["Ga", 0.6667, 0.1667, 0.4339], ["Ga", 0.8333, 0.5, 0.4339], ["Ga", 0.0, 0.8333, 0.4339], ["Ga", 1.0, 0.3333, 0.4339], ["N", 0.0, 0.5, 0.4202], ["N", 0.1667, 0.8333, 0.4202], ["N", 0.0, 0.0, 0.4202], ["N", 0.1667, 0.3333, 0.4202], ["N", 0.3333, 0.6667, 0.4202], ["N", 0.3333, 0.1667, 0.4202], ["N", 0.5, 0.5, 0.4202], ["N", 0.6667, 0.8333, 0.4202], ["N", 0.5, 0.0, 0.4202], ["N", 0.6667, 0.3333, 0.4202], ["N", 0.8333, 0.6667, 0.4202], ["N", 0.8333, 0.1667, 0.4202], ["Ga", 0.0, 0.5, 0.3783], ["Ga", 0.1667, 0.8333, 0.3783], ["Ga", 0.0, 0.0, 0.3783], ["Ga", 0.1667, 0.3333, 0.3783], ["Ga", 0.3333, 0.6667, 0.3783], ["Ga", 0.3333, 0.1667, 0.3783], ["Ga", 0.5, 0.5, 0.3783], ["Ga", 0.6667, 0.8333, 0.3783], ["Ga", 0.5, 0.0, 0.3783], ["Ga", 0.6667, 0.3333, 0.3783], ["Ga", 0.8333, 0.6667, 0.3783], ["Ga", 0.8333, 0.1667, 0.3783], ["N", 0.1667, 0.6667, 0.3646], ["N", 0.3333, 1.0, 0.3646], ["N", 0.1667, 0.1667, 0.3646], ["N", 0.3333, 0.5, 0.3646], ["N", 0.5, 0.8333, 0.3646], ["N", 0.5, 0.3333, 0.3646], ["N", 0.6667, 0.6667, 0.3646], ["N", 0.8333, 1.0, 0.3646], ["N", 0.6667, 0.1667, 0.3646], ["N", 0.8333, 0.5, 0.3646], ["N", 0.0, 0.8333, 0.3646], ["N", 1.0, 0.3333, 0.3646], ["H", 0.3333, 1.0, 0.3427], ["H", 0.1667, 0.1667, 0.3427], ["H", 0.3333, 0.5, 0.3427], ["H", 0.5, 0.8333, 0.3427], ["H", 0.6667, 0.6667, 0.3427], ["H", 0.6667, 0.1667, 0.3427], ["H", 0.8333, 0.5, 0.3427], ["H", 0.0, 0.8333, 0.3427], ["H", 1.0, 0.3333, 0.3427], ["Ga", 0.0049, 0.4982, 0.0018], ["Ga", 0.1736, 0.8372, 0.0012], ["Ga", 0.0028, 0.0014, 0.0002], ["Ga", 0.1739, 0.341, 0.9999], ["Ga", 0.3389, 0.673, 0.0005], ["Ga", 0.3412, 0.1739, 0.997], ["Ga", 0.5022, 0.5029, 0.9995], ["Ga", 0.6704, 0.8326, 0.0013], ["Ga", 0.5067, 0.0055, 0.0004], ["Ga", 0.6687, 0.333, 0.9996], ["Ga", 0.8394, 0.6652, 0.0031], ["Ga", 0.8406, 0.174, 0.9997], ["N", 0.1714, 0.6693, 0.0145], ["N", 0.3379, 0.0067, 0.0129], ["N", 0.1715, 0.17, 0.0119], ["N", 0.3389, 0.5068, 0.0138], ["N", 0.5058, 0.8372, 0.014], ["N", 0.503, 0.3366, 0.0136], ["N", 0.6707, 0.665, 0.0144], ["N", 0.8365, 0.0035, 0.0132], ["N", 0.6718, 0.1693, 0.014], ["N", 0.8361, 0.4971, 0.0142], ["N", 0.0064, 0.8369, 0.0146], ["N", 0.0072, 0.3349, 0.0148], ["Ga", 0.1675, 0.667, 0.056], ["Ga", 0.3342, 0.0018, 0.0552], ["Ga", 0.168, 0.1674, 0.0547], ["Ga", 0.3342, 0.5009, 0.0556], ["Ga", 0.5007, 0.8339, 0.0558], ["Ga", 0.5001, 0.3335, 0.0551], ["Ga", 0.6664, 0.6657, 0.056], ["Ga", 0.8339, 0.001, 0.0553], ["Ga", 0.6675, 0.1672, 0.0555], ["Ga", 0.8331, 0.4987, 0.056], ["Ga", 0.0013, 0.8344, 0.0561], ["Ga", 0.0009, 0.3331, 0.056], ["N", 0.0, 0.5, 0.0693], ["N", 0.1667, 0.8333, 0.0693], ["N", 0.0, 0.0, 0.0693], ["N", 0.1667, 0.3333, 0.0693], ["N", 0.3333, 0.6667, 0.0693], ["N", 0.3333, 0.1667, 0.0693], ["N", 0.5, 0.5, 0.0693], ["N", 0.6667, 0.8333, 0.0693], ["N", 0.5, 0.0, 0.0693], ["N", 0.6667, 0.3333, 0.0693], ["N", 0.8333, 0.6667, 0.0693], ["N", 0.8333, 0.1667, 0.0693], ["Ga", 0.0, 0.5, 0.1112], ["Ga", 0.1667, 0.8333, 0.1112], ["Ga", 0.0, 0.0, 0.1112], ["Ga", 0.1667, 0.3333, 0.1112], ["Ga", 0.3333, 0.6667, 0.1112], ["Ga", 0.3333, 0.1667, 0.1112], ["Ga", 0.5, 0.5, 0.1112], ["Ga", 0.6667, 0.8333, 0.1112], ["Ga", 0.5, 0.0, 0.1112], ["Ga", 0.6667, 0.3333, 0.1112], ["Ga", 0.8333, 0.6667, 0.1112], ["Ga", 0.8333, 0.1667, 0.1112], ["N", 0.1667, 0.6667, 0.1249], ["N", 0.3333, 1.0, 0.1249], ["N", 0.1667, 0.1667, 0.1249], ["N", 0.3333, 0.5, 0.1249], ["N", 0.5, 0.8333, 0.1249], ["N", 0.5, 0.3333, 0.1249], ["N", 0.6667, 0.6667, 0.1249], ["N", 0.8333, 1.0, 0.1249], ["N", 0.6667, 0.1667, 0.1249], ["N", 0.8333, 0.5, 0.1249], ["N", 0.0, 0.8333, 0.1249], ["N", 1.0, 0.3333, 0.1249], ["Ga", 0.1667, 0.6667, 0.1668], ["Ga", 0.3333, 1.0, 0.1668], ["Ga", 0.1667, 0.1667, 0.1668], ["Ga", 0.3333, 0.5, 0.1668], ["Ga", 0.5, 0.8333, 0.1668], ["Ga", 0.5, 0.3333, 0.1668], ["Ga", 0.6667, 0.6667, 0.1668], ["Ga", 0.8333, 1.0, 0.1668], ["Ga", 0.6667, 0.1667, 0.1668], ["Ga", 0.8333, 0.5, 0.1668], ["Ga", 0.0, 0.8333, 0.1668], ["Ga", 1.0, 0.3333, 0.1668], ["N", 0.0, 0.5, 0.1805], ["N", 0.1667, 0.8333, 0.1805], ["N", 0.0, 0.0, 0.1805], ["N", 0.1667, 0.3333, 0.1805], ["N", 0.3333, 0.6667, 0.1805], ["N", 0.3333, 0.1667, 0.1805], ["N", 0.5, 0.5, 0.1805], ["N", 0.6667, 0.8333, 0.1805], ["N", 0.5, 0.0, 0.1805], ["N", 0.6667, 0.3333, 0.1805], ["N", 0.8333, 0.6667, 0.1805], ["N", 0.8333, 0.1667, 0.1805], ["Ga", 0.0, 0.5, 0.2224], ["Ga", 0.1667, 0.8333, 0.2224], ["Ga", 0.0, 0.0, 0.2224], ["Ga", 0.1667, 0.3333, 0.2224], ["Ga", 0.3333, 0.6667, 0.2224], ["Ga", 0.3333, 0.1667, 0.2224], ["Ga", 0.5, 0.5, 0.2224], ["Ga", 0.6667, 0.8333, 0.2224], ["Ga", 0.5, 0.0, 0.2224], ["Ga", 0.6667, 0.3333, 0.2224], ["Ga", 0.8333, 0.6667, 0.2224], ["Ga", 0.8333, 0.1667, 0.2224], ["N", 0.1667, 0.6667, 0.2361], ["N", 0.3333, 1.0, 0.2361], ["N", 0.1667, 0.1667, 0.2361], ["N", 0.3333, 0.5, 0.2361], ["N", 0.5, 0.8333, 0.2361], ["N", 0.5, 0.3333, 0.2361], ["N", 0.6667, 0.6667, 0.2361], ["N", 0.8333, 1.0, 0.2361], ["N", 0.6667, 0.1667, 0.2361], ["N", 0.8333, 0.5, 0.2361], ["N", 0.0, 0.8333, 0.2361], ["N", 1.0, 0.3333, 0.2361], ["H", 0.3333, 1.0, 0.2579], ["H", 0.1667, 0.1667, 0.2579], ["H", 0.3333, 0.5, 0.2579], ["H", 0.5, 0.8333, 0.2579], ["H", 0.6667, 0.6667, 0.2579], ["H", 0.6667, 0.1667, 0.2579], ["H", 0.8333, 0.5, 0.2579], ["H", 0.0, 0.8333, 0.2579], ["H", 1.0, 0.3333, 0.2579], ["O", 0.5962, 0.4121, 0.9101], ["O", 0.0157, 0.5272, 0.638], ["Dy", 0.5589, 0.6881, 0.8244], ["O", 0.6972, 0.4465, 0.7725], ["O", 0.3287, 0.7608, 0.7018], ["Al", 0.8211, 0.4364, 0.7952], ["Dy", 0.8281, 0.5157, 0.8911], ["O", 0.5248, 0.9993, 0.6374], ["O", 0.2864, 0.3028, 0.8966], ["Al", 0.3208, 0.2287, 0.7247], ["O", 0.6256, 0.8821, 0.7287], ["O", 0.3602, 0.6938, 0.9596], ["O", 0.9466, 0.093, 0.6897], ["Al", 0.0596, 0.3648, 0.7637], ["O", 0.0911, 0.9415, 0.6872], ["O", 0.1436, 0.4604, 0.7302], ["Al", 0.0028, 0.3639, 0.9366], ["O", 0.1854, 0.811, 0.961], ["O", 0.1709, 0.4975, 0.9189], ["O", 0.9543, 0.208, 0.7458], ["O", 0.9585, 0.7304, 0.8585], ["O", 0.2976, 0.0651, 0.7344], ["Dy", 0.174, 0.5195, 0.8736], ["Al", 0.5178, 0.3594, 0.9451], ["Dy", 0.4989, 0.8301, 0.6697], ["Al", 0.8256, 0.6811, 0.833], ["O", 0.6406, 0.3193, 0.9606], ["Al", 0.4333, 0.0615, 0.7565], ["O", 0.1841, 0.3689, 0.9603], ["O", 0.1371, 0.2989, 0.6432], ["O", 0.6617, 0.8637, 0.857], ["O", 0.8568, 0.2206, 0.9617], ["O", 0.2427, 0.0083, 0.8496], ["Al", 0.3204, 0.531, 0.9406], ["O", 0.8776, 0.8509, 0.7313], ["O", 0.0153, 0.5098, 0.9624], ["O", 0.6334, 0.9303, 0.9171], ["O", 0.6327, 0.056, 0.6862], ["O", 0.8675, 0.3758, 0.9152], ["Al", 0.9776, 0.1456, 0.6532], ["O", 0.0012, 0.6799, 0.9137], ["O", 0.48, 0.4896, 0.9597], ["O", 0.3894, 0.6437, 0.7499], ["O", 0.3488, 0.866, 0.7542], ["O", 0.94, 0.0668, 0.8536], ["Al", 0.0566, 0.6681, 0.8379], ["O", 0.4053, 0.5736, 0.6899], ["Al", 0.8056, 0.9534, 0.8321], ["Al", 0.8526, 0.8166, 0.949], ["Al", 0.3027, 0.598, 0.7147], ["O", 0.4647, 0.5091, 0.797], ["O", 0.2032, 0.7219, 0.8628], ["Al", 0.6847, 0.6815, 0.6528], ["O", 0.0019, 0.0062, 0.6385], ["O", 0.2004, 0.4289, 0.7879], ["Dy", 0.4765, 0.4701, 0.8808], ["O", 0.3486, 0.3108, 0.8335], ["Al", 0.457, 0.5275, 0.7599], ["O", 0.6622, 0.5633, 0.8487], ["Al", 0.6118, 0.7684, 0.9281], ["Al", 0.5941, 0.9949, 0.8033], ["Al", 0.6947, 0.7742, 0.7225], ["Al", 0.1476, 0.9881, 0.6518], ["Dy", 0.1918, 0.8426, 0.7152], ["O", 0.9659, 0.4874, 0.8546], ["O", 0.8814, 0.6845, 0.9634], ["Al", 0.3129, 0.9617, 0.8206], ["O", 0.185, 0.7828, 0.8106], ["Dy", 0.8458, 0.6482, 0.7505], ["O", 0.4759, 0.9744, 0.8309], ["Al", 0.1495, 0.6855, 0.6522], ["Dy", 0.8698, 0.4719, 0.6762], ["Dy", 0.5078, 0.3213, 0.802], ["Dy", 0.5193, 0.933, 0.8759], ["Al", 0.9302, 0.9256, 0.6965], ["O", 0.3673, 0.5595, 0.8483], ["O", 0.2966, 0.1484, 0.6423], ["O", 0.7768, 0.7891, 0.9149], ["O", 0.7006, 0.3072, 0.6433], ["Dy", 0.1533, 0.8641, 0.8884], ["O", 0.8304, 0.1457, 0.6384], ["O", 0.2005, 0.2676, 0.7084], ["O", 0.532, 0.5183, 0.642], ["O", 0.3531, 0.2056, 0.957], ["Dy", 0.1689, 0.1603, 0.8605], ["O", 0.3537, 0.8946, 0.9096], ["Al", 0.5948, 0.3728, 0.7293], ["O", 0.0773, 0.0139, 0.8994], ["O", 0.8212, 0.6577, 0.6412], ["Dy", 0.1565, 0.1734, 0.9333], ["O", 0.4276, 0.3519, 0.753], ["O", 0.3874, 0.0927, 0.7923], ["O", 0.4623, 0.6198, 0.9136], ["O", 0.9066, 0.3093, 0.6963], ["O", 0.7131, 0.3065, 0.8193], ["O", 0.8001, 0.8079, 0.8159], ["O", 0.5882, 0.0355, 0.7674], ["O", 0.9678, 0.4394, 0.7801], ["Dy", 0.852, 0.0073, 0.8963], ["Dy", 0.1878, 0.6626, 0.7744], ["Al", 0.6742, 0.14, 0.6532], ["O", 0.3106, 0.7005, 0.6406], ["Al", 0.4988, 0.8397, 0.756], ["O", 0.7603, 0.4962, 0.7152], ["O", 0.5792, 0.2103, 0.738], ["O", 0.6241, 0.6265, 0.744], ["O", 0.903, 0.6114, 0.8095], ["O", 0.4993, 0.998, 0.9612], ["Al", 0.0371, 0.271, 0.7113], ["Al", 0.0223, 0.6616, 0.9494], ["Al", 0.2742, 0.4163, 0.8211], ["O", 0.1628, 0.8455, 0.638], ["O", 0.6911, 0.8007, 0.9631], ["O", 0.0662, 0.6649, 0.6851], ["O", 0.9915, 0.98, 0.9603], ["O", 0.9842, 0.2065, 0.9168], ["O", 0.0606, 0.7071, 0.7483], ["O", 0.4657, 0.3227, 0.701], ["Al", 0.3557, 0.8516, 0.9455], ["O", 0.7121, 0.1361, 0.8802], ["O", 0.5293, 0.8143, 0.7931], ["Dy", 0.3527, 0.374, 0.669], ["O", 0.7679, 0.0691, 0.8141], ["Dy", 0.7317, 0.1346, 0.7265], ["Dy", 0.8595, 0.2538, 0.8446], ["Dy", 0.6906, 0.1723, 0.932], ["O", 0.6397, 0.8014, 0.638], ["O", 0.7454, 0.7816, 0.6858], ["O", 0.1144, 0.3371, 0.8436]]}, "structure_after_r2scan": {"lattice_angstrom": [[9.567, 5.524, 0.0], [-9.567, 5.524, 0.0], [0.0, 0.0, 46.711]], "sites_fractional": [["Ga", 0.9961, 0.4995, 0.6001], ["Ga", 0.1639, 0.834, 0.5985], ["Ga", 0.9925, 0.9968, 0.598], ["Ga", 0.1568, 0.3274, 0.6025], ["Ga", 0.3264, 0.6691, 0.6025], ["Ga", 0.3259, 0.1636, 0.6026], ["Ga", 0.5008, 0.5014, 0.6021], ["Ga", 0.6576, 0.8293, 0.5995], ["Ga", 0.4949, 0.9959, 0.5991], ["Ga", 0.6661, 0.3296, 0.6034], ["Ga", 0.8292, 0.6623, 0.6023], ["Ga", 0.8271, 0.1636, 0.598], ["N", 0.1625, 0.6667, 0.586], ["N", 0.3304, 0.0015, 0.5867], ["N", 0.1619, 0.166, 0.5865], ["N", 0.3277, 0.498, 0.5901], ["N", 0.4921, 0.8283, 0.5859], ["N", 0.4972, 0.3304, 0.5896], ["N", 0.6644, 0.6646, 0.5866], ["N", 0.8259, 0.9957, 0.5859], ["N", 0.6622, 0.1656, 0.5861], ["N", 0.8273, 0.4964, 0.5875], ["N", 0.9939, 0.8298, 0.5868], ["N", 0.9961, 0.3322, 0.587], ["Ga", 0.1667, 0.6667, 0.5449], ["Ga", 0.3333, 0.0009, 0.5451], ["Ga", 0.167, 0.1675, 0.5452], ["Ga", 0.3326, 0.5, 0.5466], ["Ga", 0.4987, 0.8323, 0.5448], ["Ga", 0.5001, 0.3328, 0.5465], ["Ga", 0.6668, 0.6661, 0.5453], ["Ga", 0.832, 0.999, 0.5444], ["Ga", 0.666, 0.1673, 0.5449], ["Ga", 0.832, 0.4994, 0.5457], ["Ga", 0.9985, 0.8319, 0.545], ["Ga", 0.0004, 0.3338, 0.5451], ["N", 0.0, 0.5, 0.5314], ["N", 0.1667, 0.8333, 0.5314], ["N", 0.0, 0.0, 0.5314], ["N", 0.1667, 0.3333, 0.5314], ["N", 0.3333, 0.6667, 0.5314], ["N", 0.3333, 0.1667, 0.5314], ["N", 0.5, 0.5, 0.5314], ["N", 0.6667, 0.8333, 0.5314], ["N", 0.5, 0.0, 0.5314], ["N", 0.6667, 0.3333, 0.5314], ["N", 0.8333, 0.6667, 0.5314], ["N", 0.8333, 0.1667, 0.5314], ["Ga", 0.0, 0.5, 0.4895], ["Ga", 0.1667, 0.8333, 0.4895], ["Ga", 0.0, 0.0, 0.4895], ["Ga", 0.1667, 0.3333, 0.4895], ["Ga", 0.3333, 0.6667, 0.4895], ["Ga", 0.3333, 0.1667, 0.4895], ["Ga", 0.5, 0.5, 0.4895], ["Ga", 0.6667, 0.8333, 0.4895], ["Ga", 0.5, 0.0, 0.4895], ["Ga", 0.6667, 0.3333, 0.4895], ["Ga", 0.8333, 0.6667, 0.4895], ["Ga", 0.8333, 0.1667, 0.4895], ["N", 0.1667, 0.6667, 0.4758], ["N", 0.3333, 1.0, 0.4758], ["N", 0.1667, 0.1667, 0.4758], ["N", 0.3333, 0.5, 0.4758], ["N", 0.5, 0.8333, 0.4758], ["N", 0.5, 0.3333, 0.4758], ["N", 0.6667, 0.6667, 0.4758], ["N", 0.8333, 1.0, 0.4758], ["N", 0.6667, 0.1667, 0.4758], ["N", 0.8333, 0.5, 0.4758], ["N", 0.0, 0.8333, 0.4758], ["N", 1.0, 0.3333, 0.4758], ["Ga", 0.1667, 0.6667, 0.4339], ["Ga", 0.3333, 1.0, 0.4339], ["Ga", 0.1667, 0.1667, 0.4339], ["Ga", 0.3333, 0.5, 0.4339], ["Ga", 0.5, 0.8333, 0.4339], ["Ga", 0.5, 0.3333, 0.4339], ["Ga", 0.6667, 0.6667, 0.4339], ["Ga", 0.8333, 1.0, 0.4339], ["Ga", 0.6667, 0.1667, 0.4339], ["Ga", 0.8333, 0.5, 0.4339], ["Ga", 0.0, 0.8333, 0.4339], ["Ga", 1.0, 0.3333, 0.4339], ["N", 0.0, 0.5, 0.4202], ["N", 0.1667, 0.8333, 0.4202], ["N", 0.0, 0.0, 0.4202], ["N", 0.1667, 0.3333, 0.4202], ["N", 0.3333, 0.6667, 0.4202], ["N", 0.3333, 0.1667, 0.4202], ["N", 0.5, 0.5, 0.4202], ["N", 0.6667, 0.8333, 0.4202], ["N", 0.5, 0.0, 0.4202], ["N", 0.6667, 0.3333, 0.4202], ["N", 0.8333, 0.6667, 0.4202], ["N", 0.8333, 0.1667, 0.4202], ["Ga", 0.0, 0.5, 0.3783], ["Ga", 0.1667, 0.8333, 0.3783], ["Ga", 0.0, 0.0, 0.3783], ["Ga", 0.1667, 0.3333, 0.3783], ["Ga", 0.3333, 0.6667, 0.3783], ["Ga", 0.3333, 0.1667, 0.3783], ["Ga", 0.5, 0.5, 0.3783], ["Ga", 0.6667, 0.8333, 0.3783], ["Ga", 0.5, 0.0, 0.3783], ["Ga", 0.6667, 0.3333, 0.3783], ["Ga", 0.8333, 0.6667, 0.3783], ["Ga", 0.8333, 0.1667, 0.3783], ["N", 0.1667, 0.6667, 0.3646], ["N", 0.3333, 1.0, 0.3646], ["N", 0.1667, 0.1667, 0.3646], ["N", 0.3333, 0.5, 0.3646], ["N", 0.5, 0.8333, 0.3646], ["N", 0.5, 0.3333, 0.3646], ["N", 0.6667, 0.6667, 0.3646], ["N", 0.8333, 1.0, 0.3646], ["N", 0.6667, 0.1667, 0.3646], ["N", 0.8333, 0.5, 0.3646], ["N", 0.0, 0.8333, 0.3646], ["N", 1.0, 0.3333, 0.3646], ["H", 0.3333, 1.0, 0.3427], ["H", 0.1667, 0.1667, 0.3427], ["H", 0.3333, 0.5, 0.3427], ["H", 0.5, 0.8333, 0.3427], ["H", 0.6667, 0.6667, 0.3427], ["H", 0.6667, 0.1667, 0.3427], ["H", 0.8333, 0.5, 0.3427], ["H", 0.0, 0.8333, 0.3427], ["H", 1.0, 0.3333, 0.3427], ["Ga", 0.0049, 0.4975, 0.0016], ["Ga", 0.1741, 0.8369, 0.0011], ["Ga", 0.0025, 0.0004, 0.9999], ["Ga", 0.1741, 0.341, 0.9996], ["Ga", 0.3392, 0.6722, 0.0001], ["Ga", 0.3418, 0.1739, 0.9967], ["Ga", 0.5029, 0.5024, 0.999], ["Ga", 0.6705, 0.832, 0.0009], ["Ga", 0.5074, 0.0053, 0.0005], ["Ga", 0.6686, 0.3326, 0.9992], ["Ga", 0.8396, 0.665, 0.0029], ["Ga", 0.8404, 0.1736, 0.9992], ["N", 0.1719, 0.6689, 0.0143], ["N", 0.3383, 0.0065, 0.0128], ["N", 0.1716, 0.1696, 0.0116], ["N", 0.3397, 0.5065, 0.0136], ["N", 0.506, 0.8363, 0.0138], ["N", 0.5032, 0.3364, 0.0134], ["N", 0.6711, 0.6647, 0.0143], ["N", 0.8365, 0.0031, 0.013], ["N", 0.6724, 0.1698, 0.0139], ["N", 0.8363, 0.4968, 0.0141], ["N", 0.007, 0.8366, 0.0145], ["N", 0.0073, 0.3345, 0.0146], ["Ga", 0.1675, 0.6669, 0.0559], ["Ga", 0.3342, 0.0019, 0.0551], ["Ga", 0.168, 0.1673, 0.0545], ["Ga", 0.3343, 0.501, 0.0554], ["Ga", 0.5007, 0.8337, 0.0556], ["Ga", 0.5002, 0.3336, 0.055], ["Ga", 0.6663, 0.6656, 0.0558], ["Ga", 0.8338, 0.001, 0.0552], ["Ga", 0.6676, 0.1674, 0.0554], ["Ga", 0.833, 0.4986, 0.0558], ["Ga", 0.0014, 0.8344, 0.056], ["Ga", 0.0009, 0.3331, 0.0559], ["N", 0.0, 0.5, 0.0693], ["N", 0.1667, 0.8333, 0.0693], ["N", 0.0, 0.0, 0.0693], ["N", 0.1667, 0.3333, 0.0693], ["N", 0.3333, 0.6667, 0.0693], ["N", 0.3333, 0.1667, 0.0693], ["N", 0.5, 0.5, 0.0693], ["N", 0.6667, 0.8333, 0.0693], ["N", 0.5, 0.0, 0.0693], ["N", 0.6667, 0.3333, 0.0693], ["N", 0.8333, 0.6667, 0.0693], ["N", 0.8333, 0.1667, 0.0693], ["Ga", 0.0, 0.5, 0.1112], ["Ga", 0.1667, 0.8333, 0.1112], ["Ga", 0.0, 0.0, 0.1112], ["Ga", 0.1667, 0.3333, 0.1112], ["Ga", 0.3333, 0.6667, 0.1112], ["Ga", 0.3333, 0.1667, 0.1112], ["Ga", 0.5, 0.5, 0.1112], ["Ga", 0.6667, 0.8333, 0.1112], ["Ga", 0.5, 0.0, 0.1112], ["Ga", 0.6667, 0.3333, 0.1112], ["Ga", 0.8333, 0.6667, 0.1112], ["Ga", 0.8333, 0.1667, 0.1112], ["N", 0.1667, 0.6667, 0.1249], ["N", 0.3333, 1.0, 0.1249], ["N", 0.1667, 0.1667, 0.1249], ["N", 0.3333, 0.5, 0.1249], ["N", 0.5, 0.8333, 0.1249], ["N", 0.5, 0.3333, 0.1249], ["N", 0.6667, 0.6667, 0.1249], ["N", 0.8333, 1.0, 0.1249], ["N", 0.6667, 0.1667, 0.1249], ["N", 0.8333, 0.5, 0.1249], ["N", 0.0, 0.8333, 0.1249], ["N", 1.0, 0.3333, 0.1249], ["Ga", 0.1667, 0.6667, 0.1668], ["Ga", 0.3333, 1.0, 0.1668], ["Ga", 0.1667, 0.1667, 0.1668], ["Ga", 0.3333, 0.5, 0.1668], ["Ga", 0.5, 0.8333, 0.1668], ["Ga", 0.5, 0.3333, 0.1668], ["Ga", 0.6667, 0.6667, 0.1668], ["Ga", 0.8333, 1.0, 0.1668], ["Ga", 0.6667, 0.1667, 0.1668], ["Ga", 0.8333, 0.5, 0.1668], ["Ga", 0.0, 0.8333, 0.1668], ["Ga", 1.0, 0.3333, 0.1668], ["N", 0.0, 0.5, 0.1805], ["N", 0.1667, 0.8333, 0.1805], ["N", 0.0, 0.0, 0.1805], ["N", 0.1667, 0.3333, 0.1805], ["N", 0.3333, 0.6667, 0.1805], ["N", 0.3333, 0.1667, 0.1805], ["N", 0.5, 0.5, 0.1805], ["N", 0.6667, 0.8333, 0.1805], ["N", 0.5, 0.0, 0.1805], ["N", 0.6667, 0.3333, 0.1805], ["N", 0.8333, 0.6667, 0.1805], ["N", 0.8333, 0.1667, 0.1805], ["Ga", 0.0, 0.5, 0.2224], ["Ga", 0.1667, 0.8333, 0.2224], ["Ga", 0.0, 0.0, 0.2224], ["Ga", 0.1667, 0.3333, 0.2224], ["Ga", 0.3333, 0.6667, 0.2224], ["Ga", 0.3333, 0.1667, 0.2224], ["Ga", 0.5, 0.5, 0.2224], ["Ga", 0.6667, 0.8333, 0.2224], ["Ga", 0.5, 0.0, 0.2224], ["Ga", 0.6667, 0.3333, 0.2224], ["Ga", 0.8333, 0.6667, 0.2224], ["Ga", 0.8333, 0.1667, 0.2224], ["N", 0.1667, 0.6667, 0.2361], ["N", 0.3333, 1.0, 0.2361], ["N", 0.1667, 0.1667, 0.2361], ["N", 0.3333, 0.5, 0.2361], ["N", 0.5, 0.8333, 0.2361], ["N", 0.5, 0.3333, 0.2361], ["N", 0.6667, 0.6667, 0.2361], ["N", 0.8333, 1.0, 0.2361], ["N", 0.6667, 0.1667, 0.2361], ["N", 0.8333, 0.5, 0.2361], ["N", 0.0, 0.8333, 0.2361], ["N", 1.0, 0.3333, 0.2361], ["H", 0.3333, 1.0, 0.2579], ["H", 0.1667, 0.1667, 0.2579], ["H", 0.3333, 0.5, 0.2579], ["H", 0.5, 0.8333, 0.2579], ["H", 0.6667, 0.6667, 0.2579], ["H", 0.6667, 0.1667, 0.2579], ["H", 0.8333, 0.5, 0.2579], ["H", 0.0, 0.8333, 0.2579], ["H", 1.0, 0.3333, 0.2579], ["O", 0.5971, 0.4091, 0.9092], ["O", 0.0111, 0.5296, 0.6385], ["Dy", 0.569, 0.6873, 0.822], ["O", 0.7106, 0.4588, 0.7778], ["O", 0.3086, 0.7553, 0.7005], ["Al", 0.8373, 0.4443, 0.7981], ["Dy", 0.8336, 0.5155, 0.8907], ["O", 0.5191, 0.9984, 0.6374], ["O", 0.288, 0.3071, 0.8977], ["Al", 0.2923, 0.2185, 0.7232], ["O", 0.607, 0.8819, 0.7283], ["O", 0.3608, 0.6925, 0.9592], ["O", 0.9266, 0.0886, 0.6895], ["Al", 0.0618, 0.361, 0.764], ["O", 0.0786, 0.944, 0.6877], ["O", 0.1315, 0.4582, 0.7299], ["Al", 0.0018, 0.3626, 0.9359], ["O", 0.1872, 0.8102, 0.9608], ["O", 0.1693, 0.4971, 0.9187], ["O", 0.9403, 0.21, 0.7456], ["O", 0.966, 0.7318, 0.86], ["O", 0.2774, 0.0635, 0.7366], ["Dy", 0.1885, 0.5221, 0.8732], ["Al", 0.5185, 0.3583, 0.9443], ["Dy", 0.492, 0.832, 0.6704], ["Al", 0.8378, 0.684, 0.8333], ["O", 0.6403, 0.3179, 0.9602], ["Al", 0.42, 0.0652, 0.7577], ["O", 0.1847, 0.3689, 0.9601], ["O", 0.1243, 0.2949, 0.6426], ["O", 0.662, 0.8594, 0.856], ["O", 0.8552, 0.2166, 0.9611], ["O", 0.2469, 0.0125, 0.8513], ["Al", 0.3187, 0.5291, 0.9399], ["O", 0.8629, 0.8495, 0.7314], ["O", 0.0143, 0.5075, 0.9622], ["O", 0.6309, 0.9242, 0.917], ["O", 0.623, 0.0573, 0.6862], ["O", 0.8648, 0.372, 0.915], ["Al", 0.9659, 0.1413, 0.6532], ["O", 0.0034, 0.6794, 0.9139], ["O", 0.482, 0.4892, 0.9591], ["O", 0.3724, 0.644, 0.7511], ["O", 0.3368, 0.869, 0.7541], ["O", 0.9411, 0.0712, 0.8539], ["Al", 0.0697, 0.6736, 0.8398], ["O", 0.3948, 0.5699, 0.6914], ["Al", 0.8092, 0.9545, 0.8322], ["Al", 0.8523, 0.8142, 0.9486], ["Al", 0.2912, 0.5984, 0.7153], ["O", 0.4616, 0.4961, 0.7971], ["O", 0.2166, 0.7275, 0.864], ["Al", 0.6717, 0.6777, 0.6535], ["O", 0.9915, 0.0032, 0.6384], ["O", 0.2094, 0.4024, 0.7851], ["Dy", 0.4791, 0.4665, 0.8792], ["O", 0.3662, 0.3183, 0.838], ["Al", 0.4366, 0.5189, 0.7603], ["O", 0.6695, 0.5565, 0.8462], ["Al", 0.6102, 0.7627, 0.9278], ["Al", 0.597, 0.9978, 0.8036], ["Al", 0.68, 0.7759, 0.7239], ["Al", 0.1371, 0.9867, 0.6522], ["Dy", 0.1762, 0.8427, 0.7158], ["O", 0.9809, 0.4897, 0.856], ["O", 0.8827, 0.6837, 0.9634], ["Al", 0.3193, 0.9712, 0.822], ["O", 0.195, 0.7934, 0.8121], ["Dy", 0.8187, 0.6323, 0.7479], ["O", 0.4827, 0.9841, 0.8315], ["Al", 0.1441, 0.6861, 0.6541], ["Dy", 0.8556, 0.4728, 0.6749], ["Dy", 0.5309, 0.3295, 0.8074], ["Dy", 0.5186, 0.9264, 0.8755], ["Al", 0.915, 0.9244, 0.697], ["O", 0.3784, 0.5646, 0.8467], ["O", 0.2836, 0.1453, 0.6414], ["O", 0.7758, 0.7853, 0.9145], ["O", 0.6938, 0.3065, 0.6426], ["Dy", 0.1584, 0.8678, 0.8897], ["O", 0.8214, 0.144, 0.638], ["O", 0.1785, 0.2646, 0.7068], ["O", 0.5189, 0.5161, 0.6421], ["O", 0.3539, 0.2052, 0.9568], ["Dy", 0.172, 0.1633, 0.8615], ["O", 0.3593, 0.8999, 0.9101], ["Al", 0.5574, 0.351, 0.7227], ["O", 0.0778, 0.0152, 0.8996], ["O", 0.8071, 0.6513, 0.6416], ["Dy", 0.156, 0.1735, 0.9335], ["O", 0.4203, 0.3598, 0.7463], ["O", 0.3897, 0.1044, 0.7941], ["O", 0.4594, 0.6168, 0.9126], ["O", 0.8901, 0.3108, 0.6958], ["O", 0.7278, 0.3116, 0.8219], ["O", 0.8106, 0.8106, 0.8166], ["O", 0.5773, 0.0368, 0.7682], ["O", 0.9817, 0.4415, 0.7831], ["Dy", 0.8503, 0.0059, 0.8964], ["Dy", 0.17, 0.6695, 0.7749], ["Al", 0.6677, 0.1403, 0.6532], ["O", 0.3044, 0.7007, 0.641], ["Al", 0.4857, 0.8397, 0.7569], ["O", 0.7244, 0.4846, 0.7125], ["O", 0.5627, 0.2076, 0.7372], ["O", 0.6111, 0.6355, 0.7474], ["O", 0.9259, 0.6171, 0.8121], ["O", 0.5014, 0.9973, 0.9614], ["Al", 0.0197, 0.2738, 0.711], ["Al", 0.0234, 0.6604, 0.9493], ["Al", 0.2871, 0.414, 0.8201], ["O", 0.1555, 0.8447, 0.6388], ["O", 0.691, 0.7982, 0.9628], ["O", 0.0474, 0.6655, 0.6855], ["O", 0.9901, 0.9783, 0.96], ["O", 0.9861, 0.2073, 0.9161], ["O", 0.0408, 0.706, 0.7484], ["O", 0.4268, 0.2855, 0.696], ["Al", 0.3585, 0.8515, 0.9456], ["O", 0.7163, 0.1283, 0.8805], ["O", 0.5302, 0.8173, 0.7932], ["Dy", 0.3331, 0.3728, 0.6679], ["O", 0.771, 0.0701, 0.8142], ["Dy", 0.7167, 0.1333, 0.7269], ["Dy", 0.8695, 0.2526, 0.8461], ["Dy", 0.6883, 0.1684, 0.9313], ["O", 0.6308, 0.7995, 0.6382], ["O", 0.7278, 0.7765, 0.6867], ["O", 0.1275, 0.3391, 0.8428]]}, "definitions": "The barrier for holes is the channel's valence edge less the insulator's, and that for electrons is the insulator's conduction edge less the channel's. By our own rule, the glass's valence edge passes over one filled level for every 20 anions, which in oxides usually puts it 0.2 to 0.7 eV under the highest, and with nitrogen can put it further. Its conduction edge passes over up to as many empty levels that are spread over fewer than ten atoms.", "run_times": ["r²SCAN and HSE06 on the channel's crystal in our DFT code (4 atoms): 11 s on 16 vCPUs (Intel Xeon).", "melt, quench and vibrations of the glass with PET-MAD, 6 runs (110 atoms): 1,160 to 1,350 s each on 4 vCPUs (Intel Xeon).", "r²SCAN relaxation of the glass in our DFT code, 6 runs (110 atoms): 170 to 516 s each on 16 vCPUs (Intel Xeon).", "levels of the glass in our DFT code, once with HSE06 and twice with dielectric-dependent PBE0, 6 runs (110 atoms): 285 to 752 s each on 16 vCPUs (Intel Xeon).", "melt and quench of the insulator on the channel with PET-MAD, 10 runs (297 atoms): 552 to 1,743 s each on 16 vCPUs (AMD EPYC, Intel Xeon).", "r²SCAN relaxation of the stack in our DFT code, 10 runs (387 atoms): 544 to 1,242 s each on 16 vCPUs (Intel Xeon)."]}